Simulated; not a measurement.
{"formula": "Rb3MgCd2F9", "space_group": "P-3m1", "property": "Bader charges", "method": {"name": "r²SCAN, with Bader's analysis of the density", "program": "our DFT code", "known_error": "In our tests on over 100 crystals, our DFT code's and VASP's mean charges of an element differed by 0.01 e in the median, and by about 0.3 e at most, in perchlorates, where our DFT code's match a calculation with all the electrons."}, "notes": ["A Bader charge is not an oxidation state: in a salt it's usually smaller, and in an alloy it also counts how the atoms share the space.", "Our own script averages the atoms' charges, and gives any maximum of the density on a bond between two like atoms of a non-metal or metalloid to those atoms.", "The remaining notes are on the crystal's structure and ground state.", "The gap of a halide in r²SCAN is typically 25 to 35% too narrow, by our tests."], "structure": {"cell": {"a": 6.053, "c": 7.436}, "sites": [["Rb", "1a", 0, 0, 0], ["Rb", "2d", "1/3", "2/3", 0.3301], ["Mg", "1b", 0, 0, 0.5], ["Cd", "2d", "1/3", "2/3", 0.8179], ["F", "3e", 0.5, 0, 0], ["F", "6i", 0.1564, 0.8436, 0.6537]], "relaxed_in": "r²SCAN", "starting_structure": "a calculated one from the Alexandria database"}, "values": {"mean_charges_e": {"Rb": 0.9, "Mg": 1.79, "Cd": 1.49, "F": -0.83}, "mean_basin_volumes_Å3": {"Rb": 23.8, "Mg": 4.5, "Cd": 13.6, "F": 14.8}}, "ground_state": {"method": "r²SCAN", "program": "our DFT code", "energy_above_hull_meV_per_atom": 1, "magnetic_order": "none"}, "run_times": {"this_property": ["Our DFT code, r²SCAN single point with Bader charges (15 atoms, 144 k-points): 23 s on 4 vCPUs (Intel Xeon)."]}}